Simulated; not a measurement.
{"material": "amorphous SiO₂/largely crystalline HfO₂ with an oxide layer of 75% Sc and 25% Nb", "family": "dipole layers between amorphous silica and largely crystalline hafnia", "design": {"dopant": "Sc", "codopant": "Nb", "share": 25}, "added_cations_1e14_per_cm2": {"Nb": 1.81, "Sc": 5.44}, "method": "Learned potentials made this structure. NEP89 quenched the two films, and PET-MAD relaxed them, and then, with every mass set to 25 u, melted the middle of the stack at 5000 K, held it at 3200 K for 4.5 ps, cooled it to 1400 K in 9 ps and then to 100 K, and relaxed it. r²SCAN at 500 eV (PAW, Γ point, dipole correction) then relaxed it for up to 12 steps, towards 0.12 eV/Å. Atoms tagged 0 stayed where the potentials put them, and those tagged 2 moved as one body. The undoped stacks' and crystalline oxides' values were calculated beforehand in the DFT code, with the same PAW files. A threshold shift is the vacuum step of a blank, which is the same stack with a layer of HfO₂, less this stack's.", "check_against_measurements": "This method missed its check: for six elements, differences between mean shifts were 0.32 V off, where 0.25 was allowed and predicting no change gives 0.44. That supports a large change's direction, and not its size. The other quantities are unchecked. No measured shift was compared for Nb. Measured with Sc alone, in other stacks: −0.05 V for a whole film of its oxide, with fixed charge taken out (Adachi et al., ECS Transactions 11(4), 157, 2007).", "limits": "There is no silicon channel, gate metal or fixed charge, and the layer was put at the interface by hand. The potentials have no explicit long-range electrostatics. PET-MAD's energies favour large dipoles more than r²SCAN's do, so it probably exaggerates differences between layers. The slab's free faces can set its gap. The melt's height is fixed by an assumed volume for each oxide, which the added thickness mostly repeats.", "note": "This is one small glass. Its step scatters from glass to glass by 0.6 to 1.2 V, depending on the layer, so only the mean of many is a prediction. A state's shares are as the DFT code divides it among the atoms, and another division would give other shares.", "zero_of_the_shifts": "The blank only adds HfO₂ to HfO₂, which should shift nothing, yet its vacuum step lies 0.26 ± 0.05 V from that of the stack with no layer, for an unknown cause. So the zero of these shifts is unsure by about that much, and those from the blank were mostly more negative than the measured ones. This layer's mean shift is negative from the blank and positive from the stack with no layer, so the calculation doesn't show which way it moves a threshold.", "threshold_shift_of_all_cells_V": {"mean": -0.209, "standard_error": 0.058, "cells": 128, "mean_from_the_stack_with_no_layer": 0.055}, "r2SCAN": {"vacuum_step_hafnia_less_silica_eV": -1.749, "slab_gap_eV": 1.123, "highest_filled_state_shares": {"O": 0.88, "Si": 0.09, "Hf": 0.01, "Sc": 0.01, "Nb": 0.01}, "lowest_empty_state_shares": {"O": 0.95, "Si": 0.02, "Hf": 0.01, "Sc": 0.02, "Nb": 0.0}, "threshold_shift_V": 0.054, "largest_force_left_eV_per_angstrom": 1.45, "dopants": {"Nb": {"effective_coordination_number": 5.81, "oxygen_bond_angstrom": 1.989, "share_of_its_oxygens_on_Si": 0.23, "share_of_its_oxygens_on_Hf": 0.69}, "Sc": {"effective_coordination_number": 4.99, "oxygen_bond_angstrom": 2.087, "share_of_its_oxygens_on_Si": 0.17, "share_of_its_oxygens_on_Hf": 0.7}}, "Si_O_Si_bridges": 43, "oxygens_on_one_Si": 8, "O_O_bonds": 0}, "structure_from_the_learned_potentials": {"cell_angstrom": [10.5, 10.5, 29.0], "elements": "O O O O O Si Si O O O O O O O Si O O Si O O O Si Si Si Si O O Si O O O Si O Si O O O O O O O Si O O O Si O Si O O Si Si O O Si O Si O O Si Si O O O Si O Si O O Si O Si O O O O Hf Hf O Hf Hf O O O O O O O O Hf O O Hf Hf O Hf O Hf Hf O O O Hf O Hf Hf O Hf O Hf O O O O Hf O Hf Hf O Hf O Hf O Hf O O O O O O O O O O O O O O O Hf Hf Hf O O Sc O O O O Sc Sc O Sc O O Nb O Sc Sc O O O O O Nb O", "tags": "0001000011000001111000010111010011111001001001101011111011010011100111102112122122111112222121222111112112221121221212221112111222121122212121121111111111111111111111", "positions_angstrom": [[8.595, 2.858, 5.249], [7.49, 2.323, 7.559], [4.572, 2.184, 7.843], [2.557, 6.454, 12.259], [8.938, 7.068, 8.5], [7.246, 3.088, 6.15], [4.482, 1.883, 6.254], [7.182, 4.684, 6.432], [7.833, 7.977, 17.911], [2.695, 9.184, 10.55], [0.291, 10.341, 7.913], [3.583, 8.041, 5.797], [9.866, 8.601, 6.207], [5.073, 6.066, 6.361], [10.054, 2.414, 5.851], [8.431, 3.736, 12.081], [0.779, 4.553, 12.443], [4.174, 1.742, 9.337], [2.623, 1.124, 9.241], [5.875, 2.416, 5.57], [7.478, 7.368, 6.399], [3.532, 6.531, 6.401], [8.811, 2.454, 8.481], [2.789, 7.357, 13.619], [6.568, 6.095, 6.935], [8.522, 3.66, 9.471], [0.847, 9.615, 12.336], [3.534, 1.888, 13.068], [2.935, 6.519, 7.922], [3.602, 4.699, 9.805], [10.207, 0.818, 5.513], [3.209, 9.513, 6.384], [3.957, 3.217, 12.167], [10.21, 8.71, 11.635], [1.007, 9.836, 16.302], [2.847, 0.807, 12.067], [9.021, 1.142, 9.403], [2.65, 5.409, 5.587], [6.499, 6.269, 8.556], [6.074, 4.046, 10.687], [4.184, 0.282, 6.009], [2.167, 3.931, 6.128], [1.252, 5.653, 9.963], [8.343, 9.506, 8.026], [10.048, 2.59, 7.461], [7.65, 6.884, 9.589], [6.894, 1.84, 12.34], [9.527, 10.202, 8.923], [8.048, 5.791, 10.673], [0.786, 3.398, 5.425], [4.499, 3.606, 10.643], [2.432, 9.748, 12.068], [10.021, 9.259, 10.113], [4.78, 0.215, 9.632], [1.154, 5.901, 11.618], [2.064, 4.099, 7.763], [3.262, 10.101, 9.371], [3.272, 8.862, 13.104], [1.741, 9.798, 5.789], [7.7, 4.227, 10.749], [8.673, 8.107, 7.231], [3.147, 9.31, 7.987], [0.077, 7.136, 11.657], [4.037, 6.887, 14.554], [7.283, 8.487, 12.227], [3.262, 2.797, 5.724], [2.335, 5.307, 8.833], [7.128, 8.085, 10.592], [6.336, 9.769, 12.599], [6.304, 0.702, 13.329], [8.826, 8.999, 12.382], [0.245, 10.005, 6.323], [3.915, 2.767, 23.685], [4.613, 2.722, 20.045], [2.872, 7.478, 17.757], [1.473, 2.766, 23.745], [8.911, 1.118, 19.505], [2.622, 4.516, 23.319], [9.123, 8.015, 21.731], [1.088, 10.261, 18.172], [0.034, 6.265, 22.221], [9.163, 9.771, 23.681], [2.65, 4.443, 18.12], [5.148, 6.307, 20.093], [1.398, 7.545, 14.374], [5.068, 9.723, 20.099], [0.897, 6.151, 16.583], [9.163, 2.77, 23.683], [6.721, 2.768, 23.738], [2.622, 1.016, 23.318], [6.402, 1.018, 21.92], [5.566, 4.523, 18.4], [7.868, 4.517, 23.312], [3.982, 4.631, 19.607], [1.473, 9.764, 23.744], [0.036, 2.767, 22.215], [9.125, 1.024, 21.727], [2.749, 3.179, 16.54], [3.814, 0.848, 19.56], [8.082, 4.754, 17.622], [9.28, 4.167, 14.558], [6.599, 3.833, 14.428], [2.622, 8.014, 23.321], [4.789, 3.058, 16.454], [0.585, 3.241, 13.992], [5.284, 6.268, 22.211], [6.398, 4.518, 21.921], [7.869, 8.017, 23.313], [5.968, 9.115, 16.111], [9.72, 4.961, 16.372], [3.875, 1.018, 21.733], [5.295, 7.978, 18.264], [6.722, 6.268, 23.736], [3.915, 9.77, 23.69], [9.11, 8.089, 19.544], [3.874, 8.022, 21.734], [3.773, 7.994, 19.593], [7.872, 1.018, 23.31], [1.15, 1.017, 21.929], [0.038, 9.765, 22.214], [10.454, 6.427, 20.09], [8.982, 4.389, 19.583], [7.596, 0.918, 17.413], [5.284, 2.767, 22.212], [5.173, 0.828, 18.127], [9.064, 6.676, 15.676], [10.157, 2.729, 20.159], [1.148, 4.518, 21.933], [1.475, 6.265, 23.751], [3.918, 6.268, 23.687], [10.336, 9.871, 20.023], [6.723, 9.768, 23.739], [7.314, 1.039, 14.604], [2.589, 6.263, 19.93], [9.12, 4.524, 21.728], [3.871, 4.522, 21.731], [9.163, 6.267, 23.692], [7.683, 2.768, 19.419], [1.15, 8.012, 21.932], [6.499, 9.741, 18.049], [5.284, 9.769, 22.215], [6.601, 6.261, 18.338], [0.211, 8.05, 18.18], [6.4, 8.019, 21.922], [7.469, 7.814, 15.322], [9.728, 1.761, 14.098], [5.956, 6.355, 16.286], [2.416, 2.246, 14.192], [0.738, 3.416, 15.971], [5.016, 4.827, 15.229], [9.078, 0.576, 15.858], [10.035, 0.982, 17.852], [0.189, 8.036, 15.822], [2.584, 9.657, 19.509], [8.934, 9.241, 15.487], [7.944, 2.854, 13.694], [3.105, 4.566, 15.256], [4.458, 7.791, 16.311], [6.208, 2.566, 17.842], [0.023, 4.714, 18.332], [2.43, 1.39, 18.128], [4.795, 1.145, 13.749], [7.952, 6.23, 19.832], [7.025, 7.431, 13.401], [1.25, 6.287, 18.464], [7.832, 9.842, 19.635]]}, "structure_after_r2SCAN": {"cell_angstrom": [10.5, 10.5, 29.0], "elements": "O O O O O Si Si O O O O O O O Si O O Si O O O Si Si Si Si O O Si O O O Si O Si O O O O O O O Si O O O Si O Si O O Si Si O O Si O Si O O Si Si O O O Si O Si O O Si O Si O O O O Hf Hf O Hf Hf O O O O O O O O Hf O O Hf Hf O Hf O Hf Hf O O O Hf O Hf Hf O Hf O Hf O O O O Hf O Hf Hf O Hf O Hf O Hf O O O O O O O O O O O O O O O Hf Hf Hf O O Sc O O O O Sc Sc O Sc O O Nb O Sc Sc O O O O O Nb O", "tags": "0001000011000001111000010111010011111001001001101011111011010011100111102112122122111112222121222111112112221121221212221112111222121122212121121111111111111111111111", "positions_angstrom": [[8.595, 2.858, 5.249], [7.49, 2.323, 7.559], [4.572, 2.184, 7.843], [2.44, 6.433, 12.018], [8.938, 7.068, 8.5], [7.246, 3.088, 6.15], [4.482, 1.883, 6.254], [7.182, 4.684, 6.432], [7.696, 8.142, 17.593], [2.717, 9.262, 10.645], [0.291, 10.341, 7.913], [3.583, 8.041, 5.797], [9.866, 8.601, 6.207], [5.073, 6.066, 6.361], [10.054, 2.414, 5.851], [8.354, 3.686, 11.942], [0.661, 4.537, 12.182], [4.159, 1.736, 9.317], [2.597, 1.127, 9.283], [5.875, 2.416, 5.57], [7.478, 7.368, 6.399], [3.532, 6.531, 6.401], [8.811, 2.454, 8.481], [2.518, 7.188, 13.45], [6.568, 6.095, 6.935], [8.518, 3.724, 9.396], [0.768, 9.53, 12.379], [3.507, 1.958, 13.069], [2.935, 6.519, 7.922], [3.515, 4.707, 9.852], [10.207, 0.818, 5.513], [3.209, 9.513, 6.384], [3.949, 3.179, 12.102], [10.116, 8.689, 11.614], [1.184, 9.825, 15.961], [2.608, 0.811, 12.358], [9.018, 1.15, 9.42], [2.65, 5.409, 5.587], [6.499, 6.269, 8.556], [6.032, 4.086, 10.609], [4.184, 0.282, 6.009], [2.167, 3.931, 6.128], [1.127, 5.69, 9.797], [8.343, 9.506, 8.026], [10.048, 2.59, 7.461], [7.645, 6.9, 9.551], [6.667, 1.948, 12.273], [9.527, 10.202, 8.923], [8.006, 5.833, 10.679], [0.786, 3.398, 5.425], [4.469, 3.599, 10.576], [2.355, 9.715, 12.169], [10.006, 9.286, 10.126], [4.761, 0.219, 9.656], [1.005, 5.915, 11.409], [2.064, 4.099, 7.763], [3.244, 10.107, 9.38], [3.159, 8.713, 13.2], [1.741, 9.798, 5.789], [7.645, 4.275, 10.63], [8.673, 8.107, 7.231], [3.147, 9.31, 7.987], [-0.078, 7.11, 11.537], [3.572, 6.437, 14.536], [7.172, 8.534, 12.083], [3.262, 2.797, 5.724], [2.335, 5.307, 8.833], [7.103, 8.143, 10.475], [6.264, 9.86, 12.428], [6.182, 0.738, 13.233], [8.724, 8.969, 12.362], [0.245, 10.005, 6.323], [3.908, 2.911, 23.302], [4.644, 2.876, 19.548], [2.742, 7.64, 17.433], [1.467, 2.91, 23.363], [8.861, 1.233, 19.152], [2.616, 4.66, 22.937], [9.116, 8.159, 21.349], [1.018, 10.26, 17.821], [0.028, 6.409, 21.839], [9.157, 9.915, 23.299], [2.562, 4.609, 17.746], [5.142, 6.416, 19.693], [1.073, 7.361, 14.039], [5.041, 9.868, 19.701], [0.81, 6.264, 16.294], [9.156, 2.914, 23.301], [6.715, 2.912, 23.356], [2.615, 1.159, 22.936], [6.396, 1.162, 21.538], [5.37, 4.732, 17.798], [7.862, 4.661, 22.93], [3.934, 4.801, 19.22], [1.467, 9.908, 23.362], [0.03, 2.911, 21.833], [9.119, 1.168, 21.345], [2.517, 3.095, 16.439], [3.754, 0.98, 19.221], [7.954, 4.838, 17.319], [9.217, 4.294, 14.283], [6.588, 3.86, 14.478], [2.616, 8.158, 22.939], [4.474, 3.078, 16.188], [0.424, 3.355, 13.752], [5.278, 6.412, 21.829], [6.392, 4.662, 21.539], [7.863, 8.161, 22.931], [5.837, 9.29, 15.814], [9.6, 5.102, 16.102], [3.868, 1.162, 21.351], [5.167, 8.097, 17.901], [6.716, 6.412, 23.354], [3.909, 9.914, 23.308], [9.028, 8.23, 19.21], [3.867, 8.166, 21.352], [3.689, 8.117, 19.247], [7.865, 1.162, 22.928], [1.144, 1.161, 21.547], [0.031, 9.909, 21.832], [10.453, 6.627, 19.716], [8.894, 4.474, 19.26], [7.516, 1.059, 17.262], [5.278, 2.911, 21.83], [5.035, 0.939, 17.749], [8.936, 6.805, 15.464], [10.109, 2.841, 19.752], [1.142, 4.662, 21.551], [1.469, 6.409, 23.369], [3.912, 6.412, 23.305], [10.291, 9.998, 19.649], [6.717, 9.912, 23.357], [7.227, 1.077, 14.459], [2.568, 6.381, 19.592], [9.113, 4.668, 21.346], [3.865, 4.666, 21.349], [9.157, 6.411, 23.31], [7.576, 2.89, 19.141], [1.144, 8.156, 21.55], [6.384, 9.862, 17.823], [5.278, 9.912, 21.833], [6.564, 6.402, 17.99], [0.094, 8.213, 17.809], [6.394, 8.163, 21.54], [7.376, 7.989, 15.091], [9.601, 1.854, 13.935], [5.897, 6.577, 15.934], [2.49, 2.629, 14.219], [0.671, 3.592, 15.719], [5.055, 4.799, 15.272], [8.923, 0.701, 15.676], [10.012, 1.037, 17.471], [0.089, 8.16, 15.545], [2.548, 9.809, 19.146], [8.897, 9.372, 15.298], [7.845, 2.879, 13.548], [3.014, 4.657, 14.592], [4.375, 7.964, 16.013], [6.063, 2.683, 17.672], [-0.07, 4.84, 18.03], [2.322, 1.569, 17.798], [4.69, 1.12, 13.753], [7.93, 6.367, 19.468], [6.776, 7.499, 13.232], [1.172, 6.416, 18.14], [7.774, 9.953, 19.355]]}, "run_times": ["melt and quench of 2 cells with the learned potential PET-MAD, 64 runs (166 atoms): 2,977 to 4,756 s each on 4 vCPUs (AMD EPYC, Intel Xeon).", "r²SCAN relaxation, 128 runs (166 atoms): 106 to 1,069 s each on 16 vCPUs (AMD EPYC, Intel Xeon).", "HSE06 single point, 4 runs (166 atoms): 467 to 502 s each on 16 vCPUs (AMD EPYC)."]}